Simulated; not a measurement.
{"layers_of": "TiCp", "formula": "TiC5H5", "series": "Only the coverage changes.", "abbreviations": {"Cp": "cyclopentadienyl, C5H5"}, "face": "C49-TiSi₂(021)", "about": "Part of a network of reactions for the thermal atomic layer deposition of TiSi2 on itself. The slab was cut from the crystal at rev-vdW-DF2's lattice (a = 3.537, b = 13.585, c = 3.572 Å), and is 8.6 Å thick, with its lowest 56% of atoms held and Si outermost. In rev-vdW-DF2 it had the lowest surface energy, by only 0.1%, of 34 endings of 9 low-index faces that aren't polar, each in its smallest cell, at chemical potentials midway between those of the film's equilibria with its two neighbouring solids. In rev-vdW-DF2's tests of this slab with Cl, CO and an adatom, a finer k-mesh than the energies' moved an energy of adsorption by up to 0.010 eV (0.7%), a wider cell (where the site was the same) by 0.01 eV (0.8%), and more held layers by 0.04 eV (3.3%), where the percentages are of those energies' mean size. By rev-vdW-DF2's static energies this ending would take up more Si even at the film's Si-poor limit, so a lone fragment here binds to a face that would probably be partly covered. The solid TiSi2 of a cycle's reactions is the usual form, against which this one's static energy is -0.015 eV an atom in rev-vdW-DF2. The film is taken to be this form of the crystal, though it may grow in another, or be amorphous.", "method": "Plane-wave PAW DFT in our DFT code. rev-vdW-DF2 made the structures and vibrations, from starts that learned potentials proposed, and r²SCAN+rVV10, optB88-vdW and RPBE are single points on those structures. optB88-vdW is close kin to rev-vdW-DF2, so their agreement shows little. RPBE has no dispersion, so it binds large fragments too weakly, to the slab and to each other. A star marks what is adsorbed. Energies are electronic, with no zero-point energy unless they say so. PET-MAD ran with D3 dispersion. The slab is Ti30Si60, with its lowest 50 atoms held, in a cell of 1.36 nm² by 27.5 Å, with a dipole correction. Its k-mesh is 2×2 shifted for structures and 3×3 for energies, which are extrapolated from a Gaussian smearing of 0.2 eV. Each energy had a search for lower electronic states. rev-vdW-DF2's also tested for a magnet, and the other methods have spin only where it found one. Each layer is the lowest that was found with every copy whole and touching the slab, and with no atom of the slab over about 1.8 Å from its site. It has to repeat with the cell, so an order that doesn't fit is missed. Copies may not come within bonding distance, of about 1.25 single bonds, except by metal, Si or B atoms, or as bare P. Nothing here tests a layer against breaking up, or against a compound of the film. The cell holds only a few copies, and some counts can't pack evenly in it. So where the binding jumps, and by how much, depends on the cell as well as on the ligand. ", "known_errors": ["Against 9 binding energies of H, O and small molecules on Ru, Rh and Ir, derived from measurements, the mean absolute error was 0.33 eV (29% of the mean size) in rev-vdW-DF2, 0.49 (43%) in r²SCAN+rVV10, 0.33 (29%) in optB88-vdW and 0.29 (25%) in RPBE. In rev-vdW-DF2, all of them were too strong. RPBE's error is mostly that of NH₃ and two alkanes, which it binds too weakly or not at all. In rev-vdW-DF2, 7 differences between them of over 0.2 eV (0.61 on average) were 25% off, and 100% had the right sign. So rev-vdW-DF2 missed our pass mark (0.2 eV and 25%, with differences under 50% off and 85% right in sign). Trends between faces are barely tested. No measured case had a halogen, a precursor or a large ligand, or was on Mo or a compound.", "Against the 7 densest layers seen in vacuum on Ru and Rh, the mean absolute error was 0.10 of a layer (17% of the mean size) in rev-vdW-DF2, 0.14 (23%) in r²SCAN+rVV10, 0.10 (17%) in optB88-vdW and 0.08 (14%) in RPBE. Ours end where one more molecule binds by under 30 kT, partly at assumed temperatures, and Cl's and Br's were 56% and 31% too dense in rev-vdW-DF2, though slow sticking may limit the measured ones. Against 2 measured falls of binding with coverage on Ru, the mean absolute error was 0.18 eV (41% of the mean size) in rev-vdW-DF2, 0.15 (34%) in r²SCAN+rVV10, 0.18 (40%) in optB88-vdW and 0.07 (16%) in RPBE. So rev-vdW-DF2 met our pass mark (20% in the layers, and 0.2 eV and 50% in the falls). No measured case was of a large ligand, or on Mo or a compound.", "For 42 random fragments and faces, a search twice as long from another seed differed by 0.010 eV a copy on average over 216 counts (4% of their mean change with coverage), and 0.24 at worst, where no atom of the slab had moved by over 0.8 Å. Where one had, it was 0.037 eV a copy on average over 69 counts (11% of their mean change with coverage), and 0.23 at worst.", "In 54 random cases with no spin in the narrower cells, VASP's r²SCAN+rVV10 gave the changes in a copy's mean energy with coverage within 0.011 eV of this program's on average (2.4% of their mean size), and 0.05 eV at worst."], "search": "At each count the learned potential PET-MAD began 64 to 112 relaxations, of ordered and random arrangements and of changes to the lowest. Another learned potential also ranked the lowest, with short anneals. DFT relaxed up to 4 of each count, and a lower one may exist.", "reaction": "Ti(solid) + 5 CH4(g) → Ti(Cp)* + 7.5 H2(g)", "how_to_read": "A further copy's energy is the mean for those added since the row before. Structures have z from the clean slab's highest atom, and leave out H. Distances between copies leave out H.", "clean_face_in_rev-vdW-DF2": {"sides_Å": [[11.71, 0.0], [-1.65, 11.59]], "repeats_of_its_smallest_cell": 5, "work_function_eV": 4.95, "highest_atoms_Å": "Si 8.72 1.95 -2.32; Si 6.04 4.27 -2.32; Si 9.74 11.22 -2.32; Si 0.70 8.90 -2.32; Si 3.37 6.58 -2.32; Si 4.95 11.10 -1.83; Si 3.93 1.83 -1.83; Si 7.62 8.78 -1.83; Si 10.29 6.46 -1.83; Si 1.26 4.14 -1.83; Ti 3.24 9.13 -1.30; Ti 0.57 11.44 -1.30; Ti 5.91 6.81 -1.30; Ti 8.58 4.49 -1.31; Ti 11.25 2.17 -1.31; Ti 6.46 2.05 -1.03; Ti 3.79 4.37 -1.03; Ti 7.48 11.32 -1.03; Ti 10.16 9.00 -1.03; Ti 1.12 6.68 -1.03; Si 4.80 0.13 -0.28; Si 2.12 2.45 -0.28; Si 5.81 9.41 -0.28; Si 8.49 7.08 -0.28; Si -0.55 4.76 -0.28; Si 0.87 9.10 0.00; Si 9.91 11.42 0.00; Si 3.55 6.78 0.00; Si 6.22 4.46 0.00; Si 8.89 2.14 0.00"}, "layers": [{"copies": 1, "per_nm²": 0.7, "each_further_copy_eV": {"rev-vdW-DF2": 2.84, "r²SCAN+rVV10": 3.34, "optB88-vdW": 2.84, "RPBE": 4.14, "range": "1.30 eV, 40% of their mean size (0.50 eV without RPBE)", "signs": "agree"}, "in_rev-vdW-DF2": {"copies_by_their_bonds": {"Ti to 4 Si and 2 Ti": 1}, "bonds_to_the_slab_Å": {"Ti–Si": "2.52 to 2.93", "Ti–Ti": "2.92 to 2.93"}, "mean_bader_charge_e": 0.8, "work_function_eV": 4.55, "largest_move_of_a_slab_atom_Å": 0.15, "structure_Å": "Ti 1.59 4.53 0.76; C 2.04 5.67 2.81; C 0.66 5.34 2.80; C 0.54 3.93 2.79; C 1.85 3.37 2.78; C 2.79 4.45 2.79"}}, {"copies": 2, "per_nm²": 1.5, "each_further_copy_eV": {"rev-vdW-DF2": 2.9, "r²SCAN+rVV10": 3.42, "optB88-vdW": 2.88, "RPBE": 4.24, "range": "1.36 eV, 40% of their mean size (0.54 eV without RPBE)", "signs": "agree"}, "mean_of_all_copies_eV": {"rev-vdW-DF2": 2.87, "r²SCAN+rVV10": 3.38, "optB88-vdW": 2.86, "RPBE": 4.19}, "in_rev-vdW-DF2": {"copies_by_their_bonds": {"Ti to 4 Si and 2 Ti": 2}, "bonds_to_the_slab_Å": {"Ti–Si": "2.52 to 2.94", "Ti–Ti": "2.92 to 2.93"}, "to_the_nearest_other_copy_Å": "4.78", "mean_bader_charge_e": 0.77, "work_function_eV": 4.34, "largest_move_of_a_slab_atom_Å": 0.14, "structure_Å": "Ti 7.97 9.17 0.77; C 8.75 10.10 2.83; C 9.10 8.72 2.80; C 7.89 7.97 2.77; C 6.80 8.88 2.78; C 7.33 10.20 2.81; Ti 1.59 4.55 0.77; C 2.78 4.74 2.79; C 1.76 5.75 2.79; C 0.50 5.10 2.81; C 0.73 3.69 2.80; C 2.14 3.47 2.80"}}, {"copies": 3, "per_nm²": 2.2, "each_further_copy_eV": {"rev-vdW-DF2": 3.4, "r²SCAN+rVV10": 3.95, "optB88-vdW": 3.36, "RPBE": 5.05, "range": "1.69 eV, 43% of their mean size (0.59 eV without RPBE)", "signs": "agree"}, "mean_of_all_copies_eV": {"rev-vdW-DF2": 3.05, "r²SCAN+rVV10": 3.57, "optB88-vdW": 3.03, "RPBE": 4.48}, "in_rev-vdW-DF2": {"copies_by_their_bonds": {"Ti to 4 Si and 2 Ti": 3}, "bonds_to_the_slab_Å": {"Ti–Si": "2.49 to 2.96", "Ti–Ti": "2.84 to 3.04"}, "to_the_nearest_other_copy_Å": "3.34 to 3.97", "mean_bader_charge_e": 0.73, "work_function_eV": 4.21, "largest_move_of_a_slab_atom_Å": 0.22, "structure_Å": "Ti 5.49 11.43 0.83; C 5.98 12.21 2.99; C 4.93 11.26 3.09; C 5.45 9.99 2.72; C 6.83 10.16 2.40; C 7.15 11.52 2.57; Ti 10.63 6.85 0.78; C 11.70 7.28 2.84; C 11.38 5.90 2.84; C 9.96 5.78 2.80; C 9.41 7.09 2.79; C 10.48 8.02 2.81; Ti 2.50 13.95 0.83; C 1.94 13.19 2.96; C 3.08 14.04 3.12; C 2.68 15.36 2.77; C 1.32 15.33 2.40; C 0.86 13.99 2.53"}}, {"copies": 4, "per_nm²": 2.9, "each_further_copy_eV": {"rev-vdW-DF2": 3.98, "r²SCAN+rVV10": 4.26, "optB88-vdW": 3.77, "RPBE": 5.37, "range": "1.60 eV, 37% of their mean size (0.49 eV without RPBE)", "signs": "agree"}, "mean_of_all_copies_eV": {"rev-vdW-DF2": 3.28, "r²SCAN+rVV10": 3.74, "optB88-vdW": 3.21, "RPBE": 4.7}, "in_rev-vdW-DF2": {"copies_by_their_bonds": {"Ti to 4 Si and 2 Ti": 2, "Ti to 4 Si and 1 Ti": 2}, "bonds_to_the_slab_Å": {"Ti–Si": "2.48 to 3.08", "Ti–Ti": "2.68 to 2.97"}, "to_the_nearest_other_copy_Å": "3.41 to 3.50", "mean_bader_charge_e": 0.71, "work_function_eV": 4.19, "moment_of_the_cell_μB": 0.15, "largest_move_of_a_slab_atom_Å": 0.22, "structure_Å": "Ti 6.96 -0.18 0.78; C 5.98 -0.42 2.88; C 6.78 -1.58 2.69; C 8.14 -1.17 2.63; C 8.18 0.24 2.79; C 6.85 0.71 2.93; Ti 0.29 11.23 1.30; C 0.89 11.68 3.56; C 0.97 10.27 3.38; C -0.34 9.79 3.10; C -1.23 10.90 3.11; C -0.46 12.07 3.39; Ti 1.67 4.65 0.76; C 3.00 4.97 2.73; C 2.25 3.77 2.87; C 0.87 4.12 2.90; C 0.77 5.53 2.78; C 2.08 6.06 2.68; Ti 8.34 4.66 1.25; C 9.20 4.89 3.45; C 8.55 6.11 3.14; C 7.17 5.84 2.97; C 6.97 4.45 3.18; C 8.22 3.86 3.48"}}, {"copies": 5, "per_nm²": 3.7, "each_further_copy_eV": {"rev-vdW-DF2": 5.75, "r²SCAN+rVV10": 6.46, "optB88-vdW": 5.83, "RPBE": 8.34, "range": "2.59 eV, 39% of their mean size (0.71 eV without RPBE)", "signs": "agree"}, "mean_of_all_copies_eV": {"rev-vdW-DF2": 3.77, "r²SCAN+rVV10": 4.29, "optB88-vdW": 3.73, "RPBE": 5.43}, "in_rev-vdW-DF2": {"copies_by_their_bonds": {"Ti to 2 Si and 1 Ti": 2, "Ti to 4 Si and 2 Ti": 2, "Ti to 2 Si": 1}, "bonds_to_the_slab_Å": {"Ti–Si": "2.44 to 2.99", "Ti–Ti": "2.85 to 3.31"}, "to_the_nearest_other_copy_Å": "2.29 to 3.26", "contacts_of_bonding_length_between_copies": {"C–Ti": 3, "H–Ti": 2, "Ti–Ti": 2}, "mean_bader_charge_e": 0.59, "work_function_eV": 3.67, "largest_move_of_a_slab_atom_Å": 0.28, "structure_Å": "Ti 4.34 5.54 1.79; C 4.21 5.79 4.21; C 4.35 7.09 3.66; C 3.21 7.36 2.87; C 2.36 6.22 2.92; C 2.98 5.26 3.75; Ti 4.34 2.09 0.85; C 4.66 2.54 3.11; C 3.47 1.75 3.03; C 3.83 0.46 2.58; C 5.23 0.44 2.38; C 5.75 1.72 2.70; Ti 10.25 3.56 1.69; C 10.48 3.30 4.08; C 10.57 2.03 3.48; C 11.72 2.04 2.63; C 12.31 3.33 2.71; C 11.55 4.10 3.62; Ti 7.80 9.22 0.73; C 8.56 9.20 2.95; C 8.39 10.56 2.65; C 7.02 10.81 2.37; C 6.33 9.59 2.50; C 7.27 8.56 2.83; Ti 7.24 6.23 1.75; C 8.97 6.23 3.63; C 7.80 5.73 4.25; C 7.37 4.59 3.55; C 8.25 4.39 2.46; C 9.22 5.46 2.47"}}, {"copies": 6, "per_nm²": 4.4, "each_further_copy_eV": {"rev-vdW-DF2": 5.36, "r²SCAN+rVV10": 5.93, "optB88-vdW": 5.35, "RPBE": 7.6, "range": "2.25 eV, 37% of their mean size (0.58 eV without RPBE)", "signs": "agree"}, "mean_of_all_copies_eV": {"rev-vdW-DF2": 4.04, "r²SCAN+rVV10": 4.56, "optB88-vdW": 4.0, "RPBE": 5.79}, "in_rev-vdW-DF2": {"copies_by_their_bonds": {"Ti to 2 Si and 1 Ti": 3, "Ti to 4 Si and 2 Ti": 2, "Ti to 2 Si": 1}, "bonds_to_the_slab_Å": {"Ti–Si": "2.42 to 3.04", "Ti–Ti": "2.88 to 3.22"}, "to_the_nearest_other_copy_Å": "2.21 to 2.95", "contacts_of_bonding_length_between_copies": {"H–Ti": 4, "C–Ti": 4, "Ti–Ti": 2}, "mean_bader_charge_e": 0.55, "work_function_eV": 3.61, "largest_move_of_a_slab_atom_Å": 0.37, "structure_Å": "Ti 4.23 5.41 1.76; C 3.95 5.51 4.25; C 4.03 6.85 3.79; C 2.97 7.07 2.88; C 2.21 5.87 2.80; C 2.82 4.91 3.64; Ti 4.30 2.08 0.83; C 4.38 2.22 3.19; C 3.12 1.69 2.79; C 3.30 0.41 2.17; C 4.74 0.19 2.18; C 5.38 1.29 2.80; Ti 10.05 3.65 1.72; C 10.22 3.50 4.17; C 10.18 2.20 3.62; C 11.31 2.04 2.77; C 12.03 3.27 2.78; C 11.35 4.16 3.65; Ti 7.60 9.19 0.82; C 7.55 9.31 3.18; C 7.34 10.63 2.74; C 6.13 10.68 2.02; C 5.58 9.36 2.00; C 6.51 8.49 2.65; Ti 0.07 10.51 1.80; C -1.21 10.27 3.74; C 0.08 10.60 4.21; C 0.96 9.56 3.85; C 0.22 8.57 3.15; C -1.12 9.01 3.07; Ti 7.05 6.26 1.70; C 8.61 6.35 3.59; C 7.43 5.82 4.16; C 7.09 4.63 3.47; C 8.06 4.44 2.44; C 8.99 5.55 2.49"}}, {"copies": 7, "per_nm²": 5.2, "each_further_copy_eV": {"rev-vdW-DF2": 7.41, "r²SCAN+rVV10": 7.74, "optB88-vdW": 7.16, "RPBE": 9.02, "range": "1.86 eV, 24% of their mean size (0.58 eV without RPBE)", "signs": "agree"}, "mean_of_all_copies_eV": {"rev-vdW-DF2": 4.52, "r²SCAN+rVV10": 5.01, "optB88-vdW": 4.45, "RPBE": 6.25}, "in_rev-vdW-DF2": {"copies_by_their_bonds": {"Ti to 4 Si and 2 Ti": 2, "Ti to 1 Si": 2, "Ti to 2 Si and 1 Ti": 2, "Ti to 2 Si": 1}, "bonds_to_the_slab_Å": {"Ti–Si": "2.48 to 3.04", "Ti–Ti": "2.96 to 3.18"}, "to_the_nearest_other_copy_Å": "2.30 to 3.16", "contacts_of_bonding_length_between_copies": {"C–Ti": 8, "Ti–Ti": 3, "H–Ti": 1}, "mean_bader_charge_e": 0.47, "work_function_eV": 3.56, "moment_of_the_cell_μB": 1.91, "largest_move_of_a_slab_atom_Å": 0.56, "structure_Å": "Ti 1.52 4.47 0.83; C 0.36 4.47 2.92; C 1.73 4.77 3.17; C 2.51 3.65 2.77; C 1.61 2.65 2.28; C 0.29 3.18 2.36; Ti 4.16 -1.00 1.76; C 6.10 0.20 2.27; C 5.00 1.14 2.17; C 4.14 0.90 3.27; C 4.67 -0.16 4.04; C 5.87 -0.59 3.45; Ti -2.23 10.43 2.88; C -1.34 10.36 5.17; C -0.87 11.57 4.60; C -1.99 12.39 4.34; C -3.15 11.69 4.75; C -2.74 10.44 5.28; Ti 7.84 9.06 0.81; C 7.73 7.37 2.38; C 8.14 8.56 3.05; C 7.10 9.56 2.91; C 6.04 8.92 2.15; C 6.40 7.53 1.92; Ti 1.61 7.83 1.89; C -0.54 7.59 3.04; C 0.44 7.51 4.05; C 1.20 8.71 4.04; C 0.70 9.55 2.99; C -0.48 8.89 2.47; Ti 4.32 7.72 3.09; C 5.48 8.14 5.22; C 5.76 6.80 4.85; C 4.54 6.08 4.82; C 3.50 6.98 5.21; C 4.09 8.25 5.44; Ti 7.04 2.61 1.66; C 8.65 2.76 3.39; C 8.38 4.06 2.87; C 7.02 4.38 3.16; C 6.46 3.28 3.85; C 7.46 2.29 4.00"}}], "denser_layers": "The search stopped once further copies bound over 3.5 eV more weakly than a lone one on PET-MAD. Beyond 6 in the cell further copies bind over 3.5 eV more weakly than a lone one in rev-vdW-DF2, so those rows are forced packings. A real layer may saturate well before that.", "unevenness": "In rev-vdW-DF2 these counts lie above patches of a thinner and a denser layer: 5 (0.19 eV a cell). Either the copies gather into islands, or the cell or the search missed a lower arrangement.", "lower_structures": ["In rev-vdW-DF2, with 6 in the cell, a start in which a copy broke up ended 0.30 eV a cell lower, so that layer is at best metastable.", "In rev-vdW-DF2, with 7 in the cell, a start in which a copy rose out of contact with the slab ended 0.81 eV a cell lower, so that layer is at best metastable."], "whether_the_methods_agree_on_further_copies": {"margin_eV": 0.05, "on_each_member's_sign": {"agree": 7, "disagree": 0}, "on_each_pair's_order": {"agree": 20, "disagree": 0, "too_close_to_tell": 1}}, "run_times": ["a search for a fragment's layers with the learned potential PET-MAD (167 atoms): 4,472 s on 16 vCPUs (AMD EPYC).", "anneals by molecular dynamics, and relaxations with a learned potential, and not DFT, 7 runs (101 to 167 atoms): 101 to 165 s each on one shared H100.", "relaxations with a learned potential, and not DFT, 7 runs (101 to 167 atoms): 2 to 5 s each on one shared H100.", "rev-vdW-DF2 relaxation of a slab in our DFT code, 29 runs (90 to 167 atoms): 52 to 2,631 s each on 16 vCPUs (AMD EPYC, Intel Xeon).", "rev-vdW-DF2 single point on a slab in our DFT code, with a search for lower electronic states, 7 runs (90 to 156 atoms): 22 to 1,877 s each on 16 vCPUs (AMD EPYC, Intel Xeon).", "r²SCAN+rVV10 single point on a slab in our DFT code, with a search for lower electronic states, 6 runs (90 to 156 atoms): 124 to 486 s each on 16 vCPUs (AMD EPYC, Intel Xeon).", "optB88-vdW single point on a slab in our DFT code, with a search for lower electronic states, 6 runs (90 to 156 atoms): 60 to 159 s each on 16 vCPUs (AMD EPYC, Intel Xeon).", "RPBE single point on a slab in our DFT code, with a search for lower electronic states, 6 runs (90 to 156 atoms): 38 to 178 s each on 16 vCPUs (AMD EPYC, Intel Xeon).", "rev-vdW-DF2 single point on a slab in our DFT code, with a search for lower electronic states, 2 runs (134 to 167 atoms): 349 to 1,677 s each on 32 vCPUs (AMD EPYC, Intel Xeon).", "r²SCAN+rVV10 single point on a slab in our DFT code, with a search for lower electronic states, 2 runs (134 to 167 atoms): 600 to 803 s each on 32 vCPUs (AMD EPYC, Intel Xeon).", "optB88-vdW single point on a slab in our DFT code, with a search for lower electronic states, 2 runs (134 to 167 atoms): 250 to 423 s each on 32 vCPUs (Intel Xeon).", "RPBE single point on a slab in our DFT code, with a search for lower electronic states, 2 runs (134 to 167 atoms): 250 to 483 s each on 32 vCPUs (AMD EPYC, Intel Xeon)."]}